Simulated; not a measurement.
{"formula": "ZrSiS", "space_group": "P4/nmm", "property": "vacancy", "of": {"defect": "Zr vacancy", "charge": 0}, "method": {"name": "r²SCAN supercell, relaxed in a fixed cell", "program": "dft", "known_error": "In 25 pure metals the vacancy's energy was 0.3 eV from the measured one on average and up to 1.1 eV off; no alloy or metallic compound was checked, and of magnetic compounds only two oxides, whose O vacancies were 0.3 and 0.9 eV too high."}, "notes": ["It is in a supercell of 48 atoms that repeats every 10.0 Å.", "In the compound the chemical potential of Zr is at most its element's, and wherever it is lower, the vacancy costs less by as much."], "caution": "Some of these results are doubtful; see the notes after them.", "values": {"formation_energy_with_its_atom_put_in_its_element_eV": 4.46, "the_same_with_no_atom_moved_eV": 4.75, "element_as": "ω-Zr (space group P6/mmm, lower in r²SCAN than its usual form)", "change_of_net_moment_muB": 0.0}, "structure": {"origin_choice": 2, "cell": {"a": 3.549, "c": 8.146}, "sites": [["Zr", "2c", 0.25, 0.25, 0.2684], ["Si", "2a", 0.75, 0.25, 0], ["S", "2c", 0.25, 0.25, 0.6228]], "relaxed_in": "r²SCAN", "starting_structure": "a measured one from the Crystallography Open Database"}, "ground_state": {"method": "r²SCAN", "program": "dft", "energy_above_hull_meV_per_atom": 0, "magnetic_order": "none"}, "notes_on_the_results": {"notes": ["The energy with no atom moved is rough, since it adds the gain by relaxing as found on the relaxation's coarser k-points.", "Relaxing moves the nearest atoms: 5 S by 0.02 Å outwards; 4 Si by 0.02 Å inwards.", "The final run's finer k-points lowered the vacancy's energy by 0.29 eV, which is included. A learned potential (PET-OMat) gave DFT its first guess, and found no other low minimum by pushing the atoms around this vacancy."]}, "run_times": {"this_property": ["The learned potential PET-OMat, relaxations of a supercell with a vacancy (47 atoms, 1 defect position): 21 s on 16 vCPUs (AMD EPYC).", "r²SCAN relaxation in a fixed cell, 2 runs (3×3×3 k-mesh): 19 s (48 atoms, 4 steps) and 21 s (47 atoms, 5 steps) on 16 vCPUs (AMD EPYC).", "r²SCAN single point, 3 runs (47 atoms): from 19 s (3×3×3 k-mesh, spin-polarised) to 38 s (200 k-points) on 16 vCPUs (AMD EPYC), summing to 83 s.", "r²SCAN single point, 3 runs: from 7 s (6 atoms, 216 k-points) to 33 s (47 atoms, 3×3×3 k-mesh) on 4 vCPUs (AMD EPYC), summing to 53 s.", "Together these used 42 vCPU-minutes.", "Its runs, timed or not, include those on the perfect crystal, but not any shared ones behind its element's energy."]}}